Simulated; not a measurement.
{"formula": "Y2Sc3Ru2", "space_group": "C2/m", "property": "Bader charges", "method": {"name": "r²SCAN, with Bader's analysis of the density", "program": "our DFT code", "known_error": "In our tests on over 100 crystals, our DFT code's and VASP's mean charges of an element differed by 0.01 e in the median, and by about 0.3 e at most, in perchlorates, where our DFT code's match a calculation with all the electrons."}, "notes": ["Sites are numbered by element in the order of the structure's list, and are given only where an element's atoms differ by 0.05 e or more.", "A Bader charge is not an oxidation state: in a salt it's usually smaller, and in an alloy it also counts how the atoms share the space.", "Our own script averages the atoms' charges, and gives any maximum of the density on a bond between two like atoms of a non-metal or metalloid to those atoms.", "Electrons between the atoms, as in an electride, count as an atom's unless the density has a maximum there."], "values": {"mean_charges_e": {"Y": 1.36, "Sc": 1.05, "Ru": -2.94}, "charges_of_unlike_sites_e": {"Sc1": 1.11, "Sc2": 1.02}, "mean_basin_volumes_Å3": {"Y": 19.0, "Sc": 15.9, "Ru": 36.4}}, "structure": {"cell": {"a": 11.123, "b": 3.874, "c": 8.092, "beta": 114.54}, "sites": [["Y", "4i", 0.3435, 0, 0.2041], ["Sc", "2a", 0, 0, 0], ["Sc", "4i", 0.1283, 0, 0.4274], ["Ru", "4i", 0.3427, 0, 0.7808]], "relaxed_in": "r²SCAN", "starting_structure": "a calculated one from the Alexandria database"}, "ground_state": {"method": "r²SCAN", "program": "our DFT code", "energy_above_hull_meV_per_atom": 52, "magnetic_order": "none"}, "run_times": {"this_property": ["Our DFT code, r²SCAN single point with Bader charges (7 atoms, 600 k-points): 12 s on 16 vCPUs (AMD EPYC)."]}}